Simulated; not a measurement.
{"material": "HfO2 with Al on 6.25% of the cation sites, Si on 3.12% of the cation sites and compensating vacancies on 1.56% of the O sites, stress-free", "series": ["Fluorite oxides with 2 Al on cation sites, 1 Si on cation sites and 1 anion vacancy, in a cell of 32 formula units, stress-free: the host changes", "HfO2 with 2 X on cation sites, 1 Si on cation sites and 1 anion vacancy, in a cell of 32 formula units, stress-free: the element X changes", "HfO2 with 2 Al on cation sites, 1 X on cation sites and 1 anion vacancy, in a cell of 32 formula units, stress-free: the element X changes", "HfO2 with 2n Al on cation sites, n Si on cation sites and n anion vacancies, in a cell of 32 formula units, stress-free: the number n changes"], "method": "Plane-wave PAW DFT in our DFT code, with static nuclei, in a neutral periodic cell of 32 formula units, Hf29Al2SiO63. Structures were searched with the learned potential PET-MAD, which also proposed the steps, and relaxed on r²SCAN+rVV10's forces at the k-point (¼, ¼, ¼). Values in r²SCAN, PBEsol and LDA are each relaxed again in that functional, on its own lattice, and HSE06's are single points on the r²SCAN+rVV10 structures. Energies, gaps and charges are taken on four k-points that include Γ, after a search for lower electronic states, which also tries spin in the main method, and in the others if the gap is narrow. A gap is between the last filled and the first empty level there, a defect's included. The smooth cutoff is centred at 570 eV, or 510 eV in HSE06. The cell's edges are free and its angles held. The polar phase's long axis is a, its polar and spacer layers alternate along b, and its polar axis is c. Space groups are those of the pure oxides. The starting state was tested for a plateau by relaxing its atoms further, towards 0.001 eV/Å, and then its cell if they moved, and any fall of over 0.5 meV per formula unit was kept. The reversed states and any minimum on a route weren't tested so. The cations are in one fixed quasi-random arrangement. Coordinations are Hoppe's effective ones, with their weighted bond lengths. The dopants' and vacancies' sites aren't searched again in the reversed state, so it can differ in energy. Uniform reversal is a climbing elastic band on which the rows of anions along c are held in step, as is the ions' net shift along a and b. The atoms are otherwise free. A barrier is its top over the starting state. That top wasn't tested for a second unstable direction, so a lower way may lie beside it. The polarisation is half the charge that a reversal moves along c, by Berry phases. Those phases, and the images' and the reversed state's energies, are at (¼, ¼, ¼). The steepest slope is the field along c at which the band's own path would run downhill throughout. Nothing is relaxed in a field, so it only estimates the intrinsic coercive field. Real films switch by nuclei and moving walls, at lower fields. The free path holds no atoms, and its barrier depends on the cell's size. It was searched with PET-MAD, on which its way between the saddles rests. The other methods have only the saddle that is highest in the main one.", "known_errors": ["The checks against measurements give mean differences, for r²SCAN+rVV10 unless another method is named. Our marks were set beforehand. A value's is in brackets, and changes between compositions or stresses have to be within 50% of their size, with 80% going the right way.", "The polarisation by the tetragonal route, against spontaneous ones inferred from Y-doped HfO2 films: 12% off on 3 values (mark 20%). This met our marks.", "That polarisation, against √3 times the remanent one of (111) HfO2 films with Ce, Y or Zr: 2.1 times as large on 5 values (mark 20%); the changes are 46% off; 2 of 2 go the right way. This missed our marks. A remanent value counts only the part of a film that is polar and switches.", "The steepest slope of a uniform reversal's energy against its polarisation, on the route where it's least, against the coercive fields along c of (111) HfO2 films with Ce, Y or Zr: 7.7 times as large on 5 values (mark 50%). This missed our marks. Films switch by nuclei and moving walls.", "Barriers have no measured values. Other dopants weren't checked, nor the effects of vacancies or strain.", "VASP's r²SCAN+rVV10 differs by 4% on 22 barriers (of 74 meV per formula unit on average).", "In undoped crystals, on 24 barriers (of 106 meV per formula unit on average), the differences from the RPA are 5% for r²SCAN+rVV10, 7% for r²SCAN, 5% for PBEsol, 9% for LDA and 12% for HSE06.", "The free path is searched twice, the second time harder, and the lower sound one is kept. ", "Our DFT code warns that the Berry phases' mesh is coarse, but 2×2×4 k-points changed 15 polarisations by 0.3% at most.", "Another quasi-random arrangement of the dopants changed 48 uniform barriers by 11% on average, and 37 meV per formula unit at most."], "doubts": ["Some of these results are doubtful; see the notes after them."], "starting_state": {"r²SCAN+rVV10": {"a_b_c_A": [5.23, 4.972, 5.022], "volume_per_cation_site_A3": 32.65, "by_element": {"Al": {"coordination": 5.0, "bond_A": 1.895, "bader_charge_e": 2.59}, "Hf": {"coordination": 6.4, "bond_A": 2.118, "bader_charge_e": 2.73}, "Si": {"coordination": 5.8, "bond_A": 1.807, "bader_charge_e": 3.32}, "O": {"coordination": 3.2, "bond_A": 2.084, "bader_charge_e": -1.39}}, "mean_anion_shifts_from_fluorite_A": {"tetragonal_along_a": 0.368, "polar_along_c": 0.203, "antipolar_along_c": 0.243}}, "gap_eV": {"r²SCAN+rVV10": 4.35, "HSE06": 5.5}}, "uniform_reversal": {"by the tetragonal structure": {"motion": "The threefold oxygens go back through their fluorite sites, and the same layers end polar.", "barrier_meV_per_formula_unit": {"r²SCAN+rVV10": 67.0, "r²SCAN": 63.5, "PBEsol": 66.5, "LDA": 69.3, "HSE06": 62.0}, "polarisation_uC_per_cm2": {"r²SCAN+rVV10": 38.2, "r²SCAN": 35.4, "PBEsol": 39.3, "LDA": 42.4}, "steepest_slope_as_a_field_there_and_back_MV_per_cm": {"r²SCAN+rVV10": [15.8, 6.7], "r²SCAN": [17.0, 7.6], "PBEsol": [14.6, 8.2], "LDA": [15.0, 8.1]}, "reversed_state's_energy_meV_per_formula_unit": {"r²SCAN+rVV10": 56.0, "r²SCAN": 52.5, "PBEsol": 50.4, "LDA": 55.4}, "r²SCAN+rVV10": {"tetragonal_minimum": "a distorted one, in which only 55% of the Hf and Zr that could have eight bonds keep them", "anions'_mean_travel_against_the_cations_A": 0.409, "effective_charge_of_an_anion_over_that_travel_e": -1.93, "images": {"charge_switched_uC_per_cm2": [0.0, 5.9, 10.9, 15.5, 22.4, 28.7, 34.5, 40.7, 48.7, 56.9, 64.3, 70.9, 76.4], "energy_meV_per_formula_unit": [0.0, 5.4, 14.8, 18.1, 15.1, 8.1, 3.2, 11.6, 33.7, 58.1, 67.2, 61.3, 56.0], "largest_force_left_eV_per_A": 0.03}}, "top": {"r²SCAN+rVV10": {"a_b_c_A": [5.246, 5.005, 5.02], "volume_per_cation_site_A3": 32.95, "by_element": {"Al": {"coordination": 4.6, "bond_A": 1.897, "bader_charge_e": 2.59}, "Hf": {"coordination": 6.1, "bond_A": 2.104, "bader_charge_e": 2.73}, "Si": {"coordination": 4.4, "bond_A": 1.742, "bader_charge_e": 3.3}, "O": {"coordination": 3.0, "bond_A": 2.069, "bader_charge_e": -1.39}}, "mean_anion_shifts_from_fluorite_A": {"tetragonal_along_a": 0.361, "polar_along_c": -0.138, "antipolar_along_c": -0.162}}, "gap_eV": {"r²SCAN+rVV10": 4.14, "HSE06": 5.27}}}, "with the layers changing roles": {"motion": "The spacer layers turn polar as the polar ones turn into spacers. Halfway is the Pbcn structure, or the tetragonal one where the antipolar shift vanishes.", "barrier_meV_per_formula_unit": {"r²SCAN+rVV10": 50.5, "r²SCAN": 35.1, "HSE06": 37.2}, "HSE06_along_the_band": {"about": "The r²SCAN+rVV10 top is image 7, where the start is 0. HSE06 was run on each inner image whose r²SCAN+rVV10 energy over the start is positive and exceeds 80% of HSE06's at that top, and its highest counts as its top. Its own path wasn't relaxed.", "energy_by_image_meV_per_formula_unit": {"4": 14.4, "5": 21.0, "6": 26.2, "7": 29.7, "8": 33.0, "9": 37.2, "10": 29.4, "11": 19.6}}, "polarisation_uC_per_cm2": {"r²SCAN+rVV10": 36.5, "r²SCAN": 34.1, "PBEsol": 38.0, "LDA": 40.9}, "steepest_slope_as_a_field_there_and_back_MV_per_cm": {"r²SCAN+rVV10": [10.2, 6.7], "r²SCAN": [8.5, 5.4]}, "reversed_state's_energy_meV_per_formula_unit": {"r²SCAN+rVV10": 20.4, "r²SCAN": 18.1, "PBEsol": 20.0, "LDA": 23.4}, "no_field": "In PBEsol and LDA the band takes another way, or is too irregular for one.", "antipolar_shift_near_halfway_A": {"r²SCAN+rVV10": 0.23, "r²SCAN": 0.3, "PBEsol": 0.06, "LDA": 0.06}, "r²SCAN+rVV10": {"anions'_mean_travel_against_the_cations_A": 0.389, "effective_charge_of_an_anion_over_that_travel_e": -1.94, "images": {"charge_switched_uC_per_cm2": [0.0, 4.4, 5.5, 12.4, 18.7, 23.6, 28.3, 34.9, 36.9, 43.5, 57.1, 66.8, 73.1], "energy_meV_per_formula_unit": [0.0, 2.0, 3.1, 13.2, 25.5, 35.4, 43.6, 50.6, 50.2, 49.0, 38.0, 25.0, 20.4], "largest_force_left_eV_per_A": 0.08}}, "top": {"r²SCAN+rVV10": {"a_b_c_A": [5.373, 4.956, 5.059], "volume_per_cation_site_A3": 33.68, "by_element": {"Al": {"coordination": 4.9, "bond_A": 1.875, "bader_charge_e": 2.59}, "Hf": {"coordination": 5.8, "bond_A": 2.088, "bader_charge_e": 2.73}, "Si": {"coordination": 5.8, "bond_A": 1.801, "bader_charge_e": 3.33}, "O": {"coordination": 2.8, "bond_A": 2.055, "bader_charge_e": -1.39}}, "mean_anion_shifts_from_fluorite_A": {"tetragonal_along_a": 0.426, "polar_along_c": 0.019, "antipolar_along_c": 0.251}}, "gap_eV": {"r²SCAN+rVV10": 4.31, "HSE06": 5.46}}}, "across the cation planes": {"motion": "The threefold oxygens go on through a plane of cations, by the Pbcm structure. That moves charge the opposite way to the other two routes.", "barrier_meV_per_formula_unit": {"r²SCAN+rVV10": 192.1, "r²SCAN": 202.2, "PBEsol": 185.5, "LDA": 178.2, "HSE06": 216.9}, "polarisation_uC_per_cm2": {"r²SCAN+rVV10": 80.9, "r²SCAN": 83.0, "PBEsol": 79.7, "LDA": 78.8}, "steepest_slope_as_a_field_there_and_back_MV_per_cm": {"r²SCAN+rVV10": [22.5, 16.2], "r²SCAN": [23.8, 18.0], "PBEsol": [21.4, 16.2], "LDA": [22.5, 16.0]}, "reversed_state's_energy_meV_per_formula_unit": {"r²SCAN+rVV10": 21.0, "r²SCAN": 18.1, "PBEsol": 20.5, "LDA": 23.8}, "r²SCAN+rVV10": {"anions'_mean_travel_against_the_cations_A": 0.827, "effective_charge_of_an_anion_over_that_travel_e": -2.03, "images": {"charge_switched_uC_per_cm2": [0.0, 8.2, 18.7, 31.5, 45.1, 61.3, 79.8, 99.0, 116.2, 131.7, 144.0, 153.9, 161.9], "energy_meV_per_formula_unit": [0.0, 8.5, 41.5, 99.8, 149.0, 179.5, 192.0, 178.5, 142.5, 97.7, 60.0, 29.7, 21.0], "largest_force_left_eV_per_A": 0.07}}, "top": {"r²SCAN+rVV10": {"a_b_c_A": [5.23, 4.909, 4.999], "volume_per_cation_site_A3": 32.09, "by_element": {"Al": {"coordination": 5.2, "bond_A": 1.917, "bader_charge_e": 2.59}, "Hf": {"coordination": 6.2, "bond_A": 2.114, "bader_charge_e": 2.71}, "Si": {"coordination": 3.9, "bond_A": 1.675, "bader_charge_e": 3.27}, "O": {"coordination": 3.0, "bond_A": 2.062, "bader_charge_e": -1.38}}, "mean_anion_shifts_from_fluorite_A": {"tetragonal_along_a": 0.362, "polar_along_c": 0.609, "antipolar_along_c": 0.608}}, "gap_eV": {"r²SCAN+rVV10": 4.05, "HSE06": 5.2}}}}, "easiest_uniform_route": {"r²SCAN+rVV10": "with the layers changing roles", "HSE06": "with the layers changing roles"}, "lowest_free_path_found": {"search": "PET-MAD relaxed 14 paths, towards 3 reversed states. The one that was kept, by its r²SCAN+rVV10 top, began as the route with the layers changing roles, taken as a moving front. It has 1 high summit in PET-MAD, of which r²SCAN+rVV10 refined 1.", "barrier_meV_per_formula_unit": null}, "changes": {"from": "HfO2, stress-free", "the barrier to uniform reversal by the tetragonal structure, in meV per formula unit": {"r²SCAN+rVV10": -18.6, "r²SCAN": -21.1, "PBEsol": -13.3, "LDA": -9.6, "HSE06": -18.2, "methods_agree_on_the_sign": "yes"}, "the barrier to uniform reversal with the layers changing roles, in meV per formula unit": "Not compared, as the two cases' bands pass by different structures halfway.", "the barrier to uniform reversal across the cation planes, in meV per formula unit": {"r²SCAN+rVV10": 24.4, "r²SCAN": 20.2, "PBEsol": 15.0, "LDA": 12.0, "HSE06": 16.8, "methods_agree_on_the_sign": "yes"}, "the polarisation that reverses by the tetragonal structure, in μC/cm²": {"r²SCAN+rVV10": -15.7, "r²SCAN": -16.8, "PBEsol": -15.1, "LDA": -14.5, "methods_agree_on_the_sign": "yes"}, "the polarisation that reverses across the cation planes, in μC/cm²": {"r²SCAN+rVV10": 12.7, "r²SCAN": 13.7, "PBEsol": 12.0, "LDA": 11.4, "methods_agree_on_the_sign": "yes"}}, "r²SCAN+rVV10_structure_at_the_top_with_the_layers_changing_roles": {"cell_A": [[10.745, 0.0, 0.0], [0.0, 9.913, 0.0], [0.0, 0.0, 10.117]], "fractional_positions": {"Al": "0.0088 0.0009 0.0087; 0.5385 0.4980 0.5176", "Hf": "0.0256 0.9953 0.5202; 0.9862 0.2337 0.2515; 0.9878 0.2360 0.7671; 0.0208 0.4999 0.0201; 0.0144 0.5021 0.5026; 0.9941 0.7651 0.2569; 0.9731 0.7517 0.7637; 0.2369 0.0115 0.2567; 0.2515 0.0131 0.7508; 0.2703 0.2673 0.0314; 0.2711 0.2661 0.5169; 0.2194 0.5049 0.7597; 0.2688 0.7409 0.0177; 0.2705 0.7291 0.4897; 0.5020 0.9989 0.0174; 0.5085 0.9993 0.5116; 0.4791 0.2673 0.2814; 0.4791 0.2589 0.7713; 0.5341 0.5054 0.0110; 0.4856 0.7373 0.2610; 0.4694 0.7387 0.7447; 0.7231 0.0020 0.2598; 0.7202 0.9981 0.7647; 0.7697 0.2452 0.0106; 0.7729 0.2411 0.5135; 0.7349 0.4937 0.2701; 0.7315 0.5022 0.7530; 0.7724 0.7571 0.0158; 0.7690 0.7480 0.5067", "Si": "0.2120 0.5008 0.2648", "O": "0.1531 0.1423 0.1314; 0.0909 0.1166 0.3720; 0.1599 0.1303 0.6203; 0.0870 0.0841 0.8724; 0.0878 0.3971 0.1829; 0.1836 0.4055 0.4094; 0.0796 0.3847 0.6585; 0.1625 0.3863 0.9150; 0.1829 0.5998 0.1236; 0.0927 0.6125 0.3491; 0.1540 0.6260 0.6114; 0.0951 0.6443 0.8833; 0.0973 0.8821 0.1164; 0.1610 0.8721 0.3904; 0.0913 0.8891 0.6822; 0.4062 0.1412 0.1290; 0.3406 0.1301 0.3788; 0.4015 0.1200 0.6343; 0.3294 0.1447 0.8786; 0.3221 0.3877 0.1936; 0.4315 0.3673 0.4452; 0.3254 0.3615 0.6833; 0.4187 0.3715 0.9308; 0.4234 0.6484 0.0915; 0.3228 0.6162 0.3305; 0.4161 0.6175 0.5928; 0.3330 0.6339 0.8553; 0.3411 0.8775 0.1520; 0.4133 0.8563 0.4050; 0.3306 0.8591 0.6431; 0.3808 0.8825 0.8944; 0.6573 0.1176 0.1115; 0.5854 0.1211 0.3682; 0.6547 0.1202 0.6168; 0.5774 0.1163 0.8697; 0.5882 0.3833 0.1670; 0.6695 0.3830 0.4232; 0.5758 0.3951 0.6674; 0.6696 0.3843 0.9102; 0.6712 0.6205 0.1218; 0.5821 0.6050 0.3681; 0.6593 0.6181 0.6061; 0.5871 0.6234 0.8579; 0.5835 0.8799 0.1594; 0.6600 0.8807 0.4106; 0.5782 0.8826 0.6612; 0.6553 0.8828 0.9164; 0.9144 0.1162 0.1034; 0.8392 0.1258 0.3601; 0.9141 0.1229 0.6157; 0.8306 0.1348 0.8562; 0.8414 0.3634 0.1607; 0.9232 0.3558 0.4104; 0.8345 0.3567 0.6673; 0.9249 0.3595 0.9172; 0.9253 0.6428 0.1111; 0.8478 0.6272 0.3631; 0.9068 0.6243 0.6171; 0.8370 0.6327 0.8662; 0.8371 0.8658 0.1726; 0.9212 0.8631 0.4171; 0.8314 0.8649 0.6619; 0.9188 0.8757 0.9174"}}, "notes_on_the_results": {"doubts": ["A force of 0.07 eV/Å is left in the top of the route with the layers changing roles.", "In PBEsol the band with the layers changing roles settled on another way than in r²SCAN+rVV10, so its top (42.5 meV per formula unit) isn't counted as this route's barrier.", "In LDA the band with the layers changing roles settled on another way than in r²SCAN+rVV10, so its top (44.3 meV per formula unit) isn't counted as this route's barrier.", "In r²SCAN+rVV10 the band with the layers changing roles turns sharply at its highest image, which thus wasn't climbing when the band ended. So that barrier is only that image's height, and may be no saddle's.", "The structure found as the free path's top lies no higher than an end of its path in r²SCAN+rVV10 (3.2 meV per formula unit) and HSE06 (0.0 meV per formula unit), so no barrier is given.", "r²SCAN+rVV10 found no saddle near the free path's top, which was only relaxed across PET-MAD's path, and wasn't relaxed in other functionals.", "The free path's top lies at 0.72 eV a cell in PET-MAD and 0.10 in r²SCAN+rVV10, where an atom has moved 0.85 Å from the path. So the search is a poor guide here, and it wasn't tested that this saddle still joins the two states."]}, "run_times": ["tighter r²SCAN+rVV10 relaxations of the phases in our DFT code, 15 runs (95 atoms): 66 to 539 s each on 8 vCPUs (AMD EPYC, Intel Xeon).", "one route's r²SCAN+rVV10 relaxations and elastic bands in our DFT code, with starts and steps from PET-MAD, 4 runs (95 atoms): 621 to 1,676 s each on 8 vCPUs (AMD EPYC, Intel Xeon).", "a search for paths with PET-MAD, and its r²SCAN+rVV10 saddles in our DFT code, 2 runs (95 atoms): 728 to 1,457 s each on 16 vCPUs (Intel Xeon).", "r²SCAN+rVV10 single points in our DFT code, with a search for lower electronic states and Bader charges (95 atoms): 1,636 s on 8 vCPUs (AMD EPYC).", "the phases, bands and saddle relaxed again in r²SCAN, in our DFT code, with steps from PET-MAD (95 atoms): 2,865 s on 8 vCPUs (Intel Xeon).", "tighter r²SCAN relaxations of the phases in our DFT code (95 atoms): 226 s on 8 vCPUs (AMD EPYC).", "r²SCAN single points in our DFT code, with a search for lower electronic states (95 atoms): 584 s on 8 vCPUs (AMD EPYC).", "the phases, bands and saddle relaxed again in PBEsol, in our DFT code, with steps from PET-MAD (95 atoms): 2,560 s on 8 vCPUs (Intel Xeon).", "tighter PBEsol relaxations of the phases in our DFT code (95 atoms): 228 s on 8 vCPUs (Intel Xeon).", "PBEsol single points in our DFT code, with a search for lower electronic states (95 atoms): 356 s on 8 vCPUs (Intel Xeon).", "the phases, bands and saddle relaxed again in LDA, in our DFT code, with steps from PET-MAD (95 atoms): 3,572 s on 8 vCPUs (Intel Xeon).", "tighter LDA relaxations of the phases in our DFT code (95 atoms): 277 s on 8 vCPUs (Intel Xeon).", "LDA single points in our DFT code, with a search for lower electronic states (95 atoms): 170 s on 8 vCPUs (Intel Xeon).", "HSE06 single points in our DFT code, with a search for lower electronic states (95 atoms): 6,060 s on 16 vCPUs (Intel Xeon).", "r²SCAN+rVV10 single points in our DFT code, with a search for lower electronic states and Berry phases (95 atoms): 3,433 s on 8 vCPUs (Intel Xeon).", "r²SCAN single points in our DFT code, with a search for lower electronic states and Berry phases (95 atoms): 2,812 s on 8 vCPUs (Intel Xeon).", "PBEsol single points in our DFT code, with a search for lower electronic states and Berry phases (95 atoms): 468 s on 8 vCPUs (AMD EPYC).", "LDA single points in our DFT code, with a search for lower electronic states and Berry phases (95 atoms): 1,590 s on 8 vCPUs (Intel Xeon).", "r²SCAN+rVV10 single points in our DFT code, with a search for lower electronic states, 2 runs (95 atoms): 428 to 670 s each on 8 vCPUs (Intel Xeon).", "HSE06 single points in our DFT code, with a search for lower electronic states (95 atoms): 80 s on one H100."]}